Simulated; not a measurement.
{"material": "amorphous Hf₃₉Al₃₆Ti₂₅ oxide", "nominal_atomic_percent": {"Al": 12.77, "Hf": 13.83, "O": 64.54, "Ti": 8.87}, "how_its_cells_were_made": "The learned potential PET-MAD-S 1.6 cooled 6 melts of about 102 atoms (starting temperature 3800 to 4400 K) at 84 to 96 K/ps, with its pressure corrected to DFT's, to 45% of their starting temperature, and then to 300 K in a few ps. VASP, in r²SCAN+rVV10 without spin, then relaxed each glass's atoms and volume at 0 K. Springs kept the hot anions from pairing. So fast a quench leaves more disorder than a real glass has, and the composition may really crystallise or unmix.", "cell": "Number 1 of 6. One cell's values scatter about the glass's.", "atoms_in_the_cell": {"Al": 12, "Hf": 14, "O": 64, "Ti": 9}, "structure": {"method": "A learned potential's quench, last relaxed in r²SCAN+rVV10 by our DFT code.", "cubic_cell_side_angstrom": 10.323, "positions_angstrom": {"Al": [[5.41, 2.18, 10.19], [2.88, 2.12, 7.59], [1.55, 7.89, 8.02], [8.27, 6.34, 1.2], [7.77, 1.98, 2.64], [4.47, 9.92, 3.67], [8.9, 5.94, 7.24], [3.45, 7.4, 0.15], [10.11, 4.11, 2.7], [3.99, 2.74, 4.41], [6.48, 0.63, 5.19], [0.62, 7.58, 5.3]], "Hf": [[7.43, 0.7, 8.31], [8.15, 5.14, 4.38], [3.76, 4.57, 9.17], [6.36, 6.48, 8.66], [8.23, 3.34, 10.2], [0.35, 1.42, 9.05], [9.4, 0.38, 5.56], [0.59, 5.26, 9.23], [1.02, 3.68, 5.94], [2.82, 2.89, 1.49], [3.81, 5.6, 6.1], [1.9, 0.52, 4.52], [6.65, 9.08, 0.71], [3.94, 10.2, 9.46]], "O": [[10.22, 9.02, 1.05], [6.02, 0.48, 9.93], [3.93, 1.36, 0.64], [7.59, 7.3, 7.25], [10.14, 7.07, 8.18], [6.81, 6.73, 4.58], [9.17, 2.85, 1.92], [4.25, 3.74, 2.89], [7.7, 4.5, 6.26], [1.12, 7.11, 3.69], [2.35, 0.8, 8.62], [10.3, 4.82, 7.25], [3.08, 8.8, 8.03], [7.25, 7.25, 10.28], [2.17, 6.66, 9.29], [2.57, 9.06, 0.33], [9.91, 4.11, 4.49], [7.64, 9.89, 6.44], [8.73, 1.37, 9.82], [5.79, 6.03, 2.27], [4.69, 3.74, 0.48], [8.0, 7.95, 2.06], [7.94, 1.21, 4.29], [6.53, 1.77, 6.55], [2.97, 2.05, 5.82], [2.13, 4.06, 10.18], [0.32, 0.01, 3.16], [4.66, 6.2, 9.79], [4.92, 8.53, 10.17], [4.95, 3.87, 5.55], [4.95, 7.19, 6.9], [5.11, 1.23, 4.13], [1.92, 7.08, 6.42], [5.22, 10.09, 7.67], [3.11, 6.67, 1.72], [2.54, 2.1, 3.37], [9.29, 6.73, 5.56], [8.06, 9.3, 9.33], [10.11, 3.46, 9.66], [9.34, 1.04, 7.46], [7.05, 3.67, 3.44], [2.43, 4.71, 4.82], [0.42, 1.79, 5.22], [5.87, 9.16, 4.94], [0.65, 9.38, 5.65], [9.8, 6.41, 0.21], [9.06, 5.56, 2.63], [2.7, 4.53, 7.4], [6.63, 2.44, 1.27], [1.45, 4.43, 2.31], [1.17, 2.6, 7.66], [6.76, 2.74, 8.86], [3.44, 9.67, 5.21], [5.32, 4.92, 7.76], [7.99, 5.2, 8.69], [8.76, 8.94, 4.41], [4.29, 2.57, 8.55], [0.48, 9.3, 8.81], [1.3, 1.33, 0.77], [7.81, 0.2, 1.93], [7.34, 4.84, 0.87], [3.96, 6.69, 4.29], [2.85, 9.95, 2.86], [5.35, 8.91, 2.46]], "Ti": [[2.35, 5.95, 3.16], [9.58, 8.28, 9.65], [1.52, 10.01, 1.51], [4.3, 8.9, 6.69], [5.9, 4.17, 2.01], [6.29, 3.54, 6.93], [9.08, 9.38, 2.56], [7.57, 8.16, 5.6], [5.44, 7.28, 3.41]]}}, "density": {"method": "The volume that VASP's r²SCAN+rVV10 gave after the learned potential's quench.", "known_error": "It was 4% from the measured density (root mean square) in 45 oxide glasses and dense films.", "g_per_cm3": 6.46}, "thermal_conductivity": {"method": "Calculated by the harmonic theory of Allen and Feldman, in r²SCAN+rVV10 without spin, by our plane-wave PAW DFT code. That relaxed the cell's atoms again at its volume, to 0.003 eV/Å, and found its force constants by perturbation theory, at 500 eV and Γ. They were interpolated to 4×4×4 wavevectors, with the long-ranged forces of the Born charges. A mode's diffusivity sums its couplings to the others by the heat flux, and we gave that sum's delta function a Gaussian's standard deviation of 1.3 meV, which is four spacings of the lower half of the modes. The modes have Bose–Einstein statistics, and the structure is frozen at every temperature. Anharmonicity, the long free paths of sound waves, any electrons' heat and a film's interfaces are left out.", "known_error": "It usually reads low, and it failed its check on films. For about 55 bulk oxide glasses at room temperature, it gave a median 0.8 of the measured value, and 0.65 to 1.1 for eight in ten. About a quarter of those were measured as diffusivities, which we multiplied by our own heat capacities. For 19 oxide and nitride films the median was 0.8 too, but that range was 0.5 to 1.6, and it predicted the changes between one laboratory's films no better than assuming none. In–Zn and In–Ga–Zn oxides read 0.45 to 0.75, and no oxide of Hf or Zr could be checked. Other temperatures are nearly unchecked, and the cold values can be much lower still, as Si₃N₄'s was at 100 K.", "at_300_k_w_per_m_k": 1.0, "along_x_y_and_z_at_300_k_w_per_m_k": [0.997, 0.958, 1.04], "by_temperature_w_per_m_k": {"100 K": 0.417, "150 K": 0.626, "200 K": 0.789, "250 K": 0.91, "300 K": 1.0, "400 K": 1.11, "500 K": 1.18, "600 K": 1.22}}, "dielectric_response": {"method": "Perturbation theory in r²SCAN+rVV10 by our DFT code, on a shifted 2×2×2 mesh, with the ions' part from the harmonic modes at Γ. One soft mode can dominate that part in a cell.", "known_error": "These weren't themselves checked against measurements. In 356 oxide cells both constants were a median 2% above those of a method in VASP, whose static constant erred by about 25% against measured oxides. That one was 1.6 to 1.8 times too high for five of nine films with much La or Zr, and only 0.4 to 0.6 of the four highest measured constants, those of Nb₂O₅, SrTa₂O₆, LaLuO₃ and a bismuth borate.", "electronic_dielectric_constant": 4.29, "static_dielectric_constant": 18.2, "mean_born_charges_e": {"Al": 3.11, "Hf": 5.09, "O": -2.35, "Ti": 4.63}}, "run_times": ["r²SCAN+rVV10 relaxation, perturbation theory with a field and Allen–Feldman sums in our DFT code (99 atoms): 596 s on 16 vCPUs (AMD EPYC)."]}